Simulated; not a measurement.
{"series": "Ions by the loss of L from MoL2 (L neutral), in the gas", "what_changes": "the ligand L", "about": "These values are gathered from the members' own records, and the series may have further members that aren't given here. A pair of members is compared in the methods that have both. The methods disagree on it if two put it in opposite orders, each by more than any stated margin, and it's otherwise too close to tell if one is within that margin. Signs are counted likewise. A percentage is null where the mean size is within the margin. Agreement between methods doesn't show that they're right.", "quantities": [{"quantity": "the threshold at 0 K of dissociative ionisation, in eV", "methods_and_checks": ["A threshold is the least energy that an electron has to bring for the parts at rest, with no barrier or resonance calculated, and a negative one means that the step gives out energy. Single points in PySCF, in a triple-zeta basis with diffuse functions (quadruple zeta for CCSD(T)), on ωB97X-D3(BJ) structures, with a shared spin–orbit shift and, unless the value is vertical, zero-point energy. A member may never have been made. Each ion has the lowest form that any start reached. Other isomers weren't searched for, and may lie lower. The check that follows covers only the members that are marked as within it. On 16 measured thresholds of dissociative ionisation (of halomethanes, three hydrides and three carbonyls), ωB97M-V is off by a mean of 0.25 eV (2.1%), which passes the limit of 3% that was set beforehand, as do its trends."], "members": [{"member": "e⁻ + Mo(C6H6)2 → Mo(C6H6)⁺ + C6H6 + 2 e⁻ (L = C6H6, benzene)", "ωB97M-V": 9.22, "PBE0-D3(BJ)": 9.29, "r²SCAN-D4": 9.34, "B2GP-PLYP-D3(BJ)": 9.73}, {"member": "e⁻ + Mo(PhEt)2 → Mo(PhEt)⁺ + PhEt + 2 e⁻ (L = PhEt, ethylbenzene)", "ωB97M-V": 9.29, "PBE0-D3(BJ)": 9.31, "r²SCAN-D4": 9.33, "B2GP-PLYP-D3(BJ)": 9.78}, {"member": "e⁻ + Mo(CO)2 → Mo(CO)⁺ + CO + 2 e⁻ (L = CO, carbonyl)", "note": "CCSD(T) is unsure, since its triples move it by 0.85 eV for this value. The singlet of Mo(CO)2 lies too close to its triplet to be sure of its spin.", "ωB97M-V": 7.72, "PBE0-D3(BJ)": 8.34, "r²SCAN-D4": 8.65, "B2GP-PLYP-D3(BJ)": 8.38, "CCSD(T)": 8.02}, {"member": "e⁻ + Mo(PF3)2 → Mo(PF3)⁺ + PF3 + 2 e⁻ (L = PF3, trifluorophosphine)", "note": "The singlet of Mo(PF3)2 lies too close to its triplet to be sure of its spin.", "ωB97M-V": 7.52, "PBE0-D3(BJ)": 7.78, "r²SCAN-D4": 7.97, "B2GP-PLYP-D3(BJ)": 7.99}, {"member": "e⁻ + Mo(PMe3)2 → Mo(PMe3)⁺ + PMe3 + 2 e⁻ (L = PMe3, trimethylphosphine)", "ωB97M-V": 5.95, "PBE0-D3(BJ)": 5.77, "r²SCAN-D4": 5.71, "B2GP-PLYP-D3(BJ)": 6.04}, {"member": "e⁻ + Mo(NCMe)2 → Mo(NCMe)⁺ (rearranged) + MeCN + 2 e⁻ (L = NCMe, acetonitrile)", "note": "Mo(NCMe)2 has 2 further Mo–C contacts at a bonding distance (2.01 Å). Mo(NCMe)⁺ has 1 stretched or broken Mo–C bond (3.28 Å). So this value isn't comparable with an intact ion's. CCSD(T) is unsure, since its triples move it by 0.85 eV for this value.", "ωB97M-V": 7.11, "PBE0-D3(BJ)": 7.49, "r²SCAN-D4": 7.71, "B2GP-PLYP-D3(BJ)": 7.46, "CCSD(T)": 7.43}], "agreement": {"margin": 0.05, "all methods": {"on_each_member's_sign": {"agree": 6, "disagree": 0}, "on_each_pair's_order": {"agree": 14, "disagree": 0, "too_close_to_tell": 1}}, "PBE0-D3(BJ) against ωB97M-V": {"on_each_member's_sign": {"agree": 6, "disagree": 0}, "on_each_pair's_order": {"agree": 14, "disagree": 0, "too_close_to_tell": 1}, "mean_difference": 0.195, "mean_absolute_difference_as_percent_of_the_mean_size": 3.3, "mean_absolute_difference_in_changes_between_members_as_percent_of_their_mean_size": 22.7}, "r²SCAN-D4 against ωB97M-V": {"on_each_member's_sign": {"agree": 6, "disagree": 0}, "on_each_pair's_order": {"agree": 14, "disagree": 0, "too_close_to_tell": 1}, "mean_difference": 0.317, "mean_absolute_difference_as_percent_of_the_mean_size": 5.1, "mean_absolute_difference_in_changes_between_members_as_percent_of_their_mean_size": 33.8}, "B2GP-PLYP-D3(BJ) against ωB97M-V": {"on_each_member's_sign": {"agree": 6, "disagree": 0}, "on_each_pair's_order": {"agree": 14, "disagree": 0, "too_close_to_tell": 1}, "mean_difference": 0.428, "mean_absolute_difference_as_percent_of_the_mean_size": 5.5, "mean_absolute_difference_in_changes_between_members_as_percent_of_their_mean_size": 14.4}, "CCSD(T) against ωB97M-V": {"on_each_member's_sign": {"agree": 2, "disagree": 0}, "on_each_pair's_order": {"agree": 1, "disagree": 0}, "mean_difference": 0.31, "mean_absolute_difference_as_percent_of_the_mean_size": 4.2, "mean_absolute_difference_in_changes_between_members_as_percent_of_their_mean_size": 3.3}}}, {"quantity": "the threshold at 0 K of dissociative attachment, with the electron on what remains, in eV", "methods_and_checks": ["A threshold is the least energy that an electron has to bring for the parts at rest, with no barrier or resonance calculated, and a negative one means that the step gives out energy. Single points in PySCF, in a triple-zeta basis with diffuse functions (quadruple zeta for CCSD(T)), on ωB97X-D3(BJ) structures, with a shared spin–orbit shift and, unless the value is vertical, zero-point energy. A member may never have been made. Each ion has the lowest form that any start reached. Other isomers weren't searched for, and may lie lower. Thresholds of attachment aren't checked against measurements."], "members": [{"member": "e⁻ + Mo(C6H6)2 → Mo(C6H6)⁻ + C6H6 (L = C6H6, benzene)", "ωB97M-V": 2.98, "PBE0-D3(BJ)": 2.96, "r²SCAN-D4": 2.94, "B2GP-PLYP-D3(BJ)": 3.22}, {"member": "e⁻ + Mo(PhEt)2 → Mo(PhEt)⁻ + PhEt (L = PhEt, ethylbenzene)", "ωB97M-V": 3.14, "PBE0-D3(BJ)": 3.09, "r²SCAN-D4": 3.05, "B2GP-PLYP-D3(BJ)": 3.39}, {"member": "e⁻ + Mo(CO)2 → Mo(CO)⁻ + CO (L = CO, carbonyl)", "note": "The methods disagree on the spin of Mo(CO)⁻: the doublet is lower in B2GP-PLYP-D3(BJ), by up to 0.11 eV. The relaxed Mo(CO)⁻ is taken as the quartet in every method. The singlet of Mo(CO)2 lies too close to its triplet to be sure of its spin. Its own record has more doubts.", "ωB97M-V": 0.72, "PBE0-D3(BJ)": 1.13, "r²SCAN-D4": 1.25, "B2GP-PLYP-D3(BJ)": 1.38, "CCSD(T)": 0.71}, {"member": "e⁻ + Mo(PF3)2 → Mo(PF3)⁻ + PF3 (L = PF3, trifluorophosphine)", "note": "The methods disagree on the spin of Mo(PF3)⁻: the sextet is lower in PBE0-D3(BJ) and r²SCAN-D4, by up to 0.21 eV. The relaxed Mo(PF3)⁻ is taken as the quartet in every method. The singlet of Mo(PF3)2 lies too close to its triplet to be sure of its spin. Its own record has more doubts.", "ωB97M-V": 0.46, "PBE0-D3(BJ)": 0.71, "r²SCAN-D4": 0.77, "B2GP-PLYP-D3(BJ)": 0.94}, {"member": "e⁻ + Mo(PMe3)2 → Mo(PMe3)⁻ (as loosely held pieces) + PMe3 (L = PMe3, trimethylphosphine)", "note": "Mo(PMe3)⁻ has 1 stretched or broken Mo–P bond (5.03 Å). Without the long bond, its pieces are Mo (Hirshfeld charge -0.84) and C3H9P (Hirshfeld charge -0.16). So this value isn't comparable with an intact ion's.", "ωB97M-V": 0.65, "PBE0-D3(BJ)": 0.77, "r²SCAN-D4": 0.64, "B2GP-PLYP-D3(BJ)": 0.99}, {"member": "e⁻ + Mo(NCMe)2 → Mo(NCMe)⁻ (rearranged) + MeCN (L = NCMe, acetonitrile)", "note": "Mo(NCMe)2 has 2 further Mo–C contacts at a bonding distance (2.01 Å). Mo(NCMe)⁻ has 1 stretched or broken Mo–N bond (3.40 Å), 1 stretched or broken C–C bond (4.50 Å) and 1 new Mo–C contact at a bonding distance (2.27 Å). So this value isn't comparable with an intact ion's. That form came from a start with a ligand already split, which anions with most other ligands didn't have. CCSD(T) is unsure, since its triples move it by 0.62 eV for this value.", "ωB97M-V": -0.67, "PBE0-D3(BJ)": -0.24, "r²SCAN-D4": -0.15, "B2GP-PLYP-D3(BJ)": -0.35, "CCSD(T)": -0.58}], "agreement": {"margin": 0.05, "all methods": {"on_each_member's_sign": {"agree": 6, "disagree": 0}, "on_each_pair's_order": {"agree": 14, "disagree": 1}}, "PBE0-D3(BJ) against ωB97M-V": {"on_each_member's_sign": {"agree": 6, "disagree": 0}, "on_each_pair's_order": {"agree": 15, "disagree": 0}, "mean_difference": 0.19, "mean_absolute_difference_as_percent_of_the_mean_size": 14.8, "mean_absolute_difference_in_changes_between_members_as_percent_of_their_mean_size": 14.3}, "r²SCAN-D4 against ωB97M-V": {"on_each_member's_sign": {"agree": 6, "disagree": 0}, "on_each_pair's_order": {"agree": 14, "disagree": 1}, "mean_difference": 0.203, "mean_absolute_difference_as_percent_of_the_mean_size": 17.4, "mean_absolute_difference_in_changes_between_members_as_percent_of_their_mean_size": 19.1}, "B2GP-PLYP-D3(BJ) against ωB97M-V": {"on_each_member's_sign": {"agree": 6, "disagree": 0}, "on_each_pair's_order": {"agree": 14, "disagree": 0, "too_close_to_tell": 1}, "mean_difference": 0.382, "mean_absolute_difference_as_percent_of_the_mean_size": 26.6, "mean_absolute_difference_in_changes_between_members_as_percent_of_their_mean_size": 10.5}, "CCSD(T) against ωB97M-V": {"on_each_member's_sign": {"agree": 2, "disagree": 0}, "on_each_pair's_order": {"agree": 1, "disagree": 0}, "mean_difference": 0.04, "mean_absolute_difference_as_percent_of_the_mean_size": 7.2, "mean_absolute_difference_in_changes_between_members_as_percent_of_their_mean_size": 7.2}}}]}